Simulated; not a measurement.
{"formula": "BiCuGe2S6", "space_group": "C2/c", "property": "Bader charges", "method": {"name": "r²SCAN, with Bader's analysis of the density", "program": "our DFT code", "known_error": "In our tests on over 100 crystals, our DFT code's and VASP's mean charges of an element differed by 0.01 e in the median, and by about 0.3 e at most, in perchlorates, where our DFT code's match a calculation with all the electrons."}, "notes": ["Sites are numbered by element in the order of the structure's list, and are given only where an element's atoms differ by 0.05 e or more.", "A Bader charge is not an oxidation state: in a salt it's usually smaller, and in an alloy it also counts how the atoms share the space.", "Our own script averages the atoms' charges, and gives any maximum of the density on a bond between two like atoms of a non-metal or metalloid to those atoms.", "The values leave out spin–orbit coupling.", "The remaining notes are on the crystal's structure and ground state.", "r²SCAN puts Cu's and Ag's filled d levels too high, so such a compound's gap is typically 0.6 to 1.1 eV too narrow, and can close.", "With spin–orbit coupling a gap in r²SCAN is usually too narrow, so it needn't be nearer the real one than the gap without."], "structure": {"cell": {"a": 12.609, "b": 11.704, "c": 6.63, "beta": 109.69}, "sites": [["Bi", "4e", 0, 0.1293, 0.25], ["Cu", "4e", 0, 0.7657, 0.25], ["Ge", "8f", 0.1943, 0.4259, 0.2257], ["S", "8f", 0.1176, 0.0751, 0.6779], ["S", "8f", 0.1312, 0.2587, 0.073], ["S", "8f", 0.1298, 0.4259, 0.5034]], "relaxed_in": "r²SCAN", "starting_structure": "a calculated one from the Alexandria database"}, "values": {"mean_charges_e": {"Bi": 1.43, "Cu": 0.57, "Ge": 1.4, "S": -0.8}, "charges_of_unlike_sites_e": {"S1": -0.85, "S2": -0.8, "S3": -0.75}, "mean_basin_volumes_Å3": {"Bi": 22.7, "Cu": 15.0, "Ge": 13.5, "S": 27.6}}, "ground_state": {"method": "r²SCAN", "program": "our DFT code", "energy_above_hull_meV_per_atom": 100, "magnetic_order": "none"}, "run_times": {"this_property": ["Our DFT code, r²SCAN single point with Bader charges (20 atoms, 90 k-points): 16 s on 16 vCPUs (AMD EPYC)."]}}